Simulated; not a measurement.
{"formula": "Sr4P2O", "space_group": "I4/mmm", "property": "infrared spectrum", "method": {"name": "r²SCAN+rVV10, from the harmonic vibrations at Γ and the Born charges, with the response to a field in r²SCAN", "program": "dft", "known_error": "In our tests of r²SCAN on 200 measured infrared and Raman lines of 41 crystals, half of the frequencies were within 1.6% and nine in ten within 7%, soft ones worst, but no intensity was compared with a measurement."}, "notes": ["By symmetry, the optical modes are 2A1g + 2Eg, seen in Raman spectra alone; 3A2u + 4Eu, seen in infrared spectra alone; and B2u, seen in neither.", "The lines are at their harmonic, transverse frequencies. Stability away from Γ wasn't calculated. Only some are described one by one, mostly the strongest. Intensities are areas, averaged over directions and for a mole of the formula as it's written. A relative one has the largest as 100. Brackets give the direction of the field that is absorbed. Only the main shares of the kinetic energy are given. A line with no motion named may still stretch bonds.", "The remaining notes are on the crystal's structure and ground state.", "The gap in r²SCAN+rVV10 is typically 20 to 30% too narrow, by our tests."], "values": {"infrared_active_lines": 7, "strongest_line_cm-1": 134, "its_intensity_km_per_mol": 1631, "total_intensity_km_per_mol": 4358, "highest_polar_longitudinal_frequency_cm-1": 428, "lines": [{"frequency_cm-1": 60, "symmetry": "Eu (⊥ c)", "relative_intensity": 18, "raman_active": false, "kinetic_energy": "Sr 89%"}, {"frequency_cm-1": 77, "symmetry": "A2u (∥ c)", "relative_intensity": 29, "raman_active": false, "kinetic_energy": "O 58%, Sr 41%", "motion": "stretches Sr–O"}, {"frequency_cm-1": 134, "symmetry": "Eu (⊥ c)", "relative_intensity": 100, "raman_active": false, "kinetic_energy": "P 64%, Sr 36%"}, {"frequency_cm-1": 184, "symmetry": "A2u (∥ c)", "relative_intensity": 43, "raman_active": false, "kinetic_energy": "Sr 53%, P 34%"}, {"frequency_cm-1": 239, "symmetry": "A2u (∥ c)", "relative_intensity": 7, "raman_active": false, "kinetic_energy": "P 51%, O 25%, Sr 24%"}, {"frequency_cm-1": 388, "symmetry": "Eu (⊥ c)", "relative_intensity": 71, "raman_active": false, "kinetic_energy": "O 87%", "motion": "stretches Sr–O"}], "all_absorbing_lines_cm-1": [60, 77, 134, 168, 184, 239, 388], "their_relative_intensities": [18, 29, 100, 0, 43, 7, 71]}, "structure": {"cell": {"a": 4.785, "c": 15.935}, "sites": [["Sr", "4c", 0, 0.5, 0], ["Sr", "4e", 0, 0, 0.1748], ["P", "4e", 0, 0, 0.3648], ["O", "2a", 0, 0, 0]], "relaxed_in": "r²SCAN+rVV10", "starting_structure": "a calculated one from the Materials Project"}, "ground_state": {"method": "r²SCAN+rVV10", "program": "dft", "energy_above_hull_meV_per_atom": 0, "magnetic_order": "none"}, "notes_on_the_results": {"notes": ["The Born charges, as means over directions and each element's atoms, are 2.36 for Sr, −3.22 for P and −3.00 for O."]}, "run_times": {"this_property": ["r²SCAN+rVV10 finite-difference Γ-point phonons with their ground state (7 atoms, 100 k-points): 2.1 min on 16 vCPUs (AMD EPYC).", "r²SCAN DFPT permittivity and Born charges with their ground state (7 atoms, 100 k-points, 240-point k-mesh for the field's response in a reduced basis): 2.2 min on 4 vCPUs (AMD EPYC).", "Together these used 42 vCPU-minutes."]}}